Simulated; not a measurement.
{"formula": "Ga2S3", "space_group": "Cc", "property": "relaxed structure and ground state", "method": {"name": "PBE0", "program": "dft", "in_general": "The crystal is relaxed with density functional theory in a plane-wave PAW code, using PBE0, a hybrid functional with a quarter of exact exchange, with spin. DFT starts from a learned potential's guess (PET-MAD or PET-OMat) where that lies near the starting structure, and from the starting structure too where the guess goes far. A few collinear magnetic orders are tried wherever a moment survives, and the relaxation keeps the starting symmetry unless such an order lowers it. All this is at 0 K, for perfectly ordered crystals, without zero-point energy, spin–orbit coupling, a Hubbard U or long-range dispersion forces. Here r²SCAN relaxes each crystal first and searches its magnetic orders. PBE0 then relaxes it again on a coarser k-mesh, and its energy is corrected to the usual mesh by the change that r²SCAN shows between the two. In HSE06, where we tested it, that leaves an error of about 2 meV per atom in an insulator, and up to 20 in a metal. Where both functionals give a crystal no moments and a gap of over 0.15 eV, and r²SCAN shows that the coarser mesh displaces its structure, that is corrected in the same way."}, "values": {"volume_Å3_per_atom": 22.24, "density_g_per_cm3": 3.52, "formation_energy_eV_per_atom": -0.8, "band_gap_eV": 3.62, "least_direct_gap_eV": 3.62, "magnetic_order": "none"}, "structure": {"cell": {"a": 11.327, "b": 6.492, "c": 7.07, "beta": 121.16}, "sites": [["Ga", "4a", 0, 0.0655, 0], ["Ga", "4a", 0.159, 0.4024, 0.4897], ["S", "4a", 0.0323, 0.4108, 0.1072], ["S", "4a", 0.2004, 0.0913, 0.6346], ["S", "4a", 0.3633, 0.4165, 0.1173]], "relaxed_in": "PBE0", "starting_structure": "a measured one from the Crystallography Open Database", "before_relaxation": {"space_group": "Cc", "cell": {"a": 11.107, "b": 6.395, "c": 7.021, "beta": 121.17}, "sites": [["Ga", "4a", 0, 0.0679, 0], ["Ga", "4a", 0.1581, 0.4023, 0.4905], ["S", "4a", 0.0262, 0.416, 0.1072], ["S", "4a", 0.2053, 0.0861, 0.6318], ["S", "4a", 0.3625, 0.4075, 0.1157]]}}, "measured": ["Measured at 294 K: a = 11.107 Å, b = 6.395 Å, c = 7.021 Å and β = 121.17° (Zeitschrift für Kristallographie - New Crystal Structures 216, 327, 2001; COD 8101056). The relaxed volume is 4.3% larger. In the measured cell, the relaxed fractional coordinates put every atom within 0.08 Å of its measured place."], "notes_on_the_results": {"notes": ["Relaxed Ga₂S₃: space group Cc, 10 atoms in the primitive cell, 22.24 Å³ per atom, 3.52 g/cm³", "Neighbours: Ga1 has 4 S at 2.20 to 2.33 Å [GaS₄ tetrahedron, angles 103 to 116°]. Ga2 has 4 S at 2.20 to 2.34 Å [GaS₄ tetrahedron, angles 106 to 115°]. S1 has 3 Ga (1 at 2.31, 1 at 2.33 and 1 at 2.34 Å). S2 has 2 Ga at 2.20 Å (107° apart). S3 has 3 Ga (1 at 2.31 and 2 at 2.32 Å). The shortest Ga–Ga distance is 3.55 Å.", "Formation energy: −0.800 eV per atom, from α-Ga (space group Cmce) and orthorhombic S₈ (space group Fddd).", "Magnetism: no moments.", "r²SCAN had relaxed the crystal to 21.97 Å³ per atom.", "Band gap (PBE0): 3.62 eV, direct, at Γ. On this structure r²SCAN's gap is 2.31 eV, and direct."]}, "run_times": {"this_calculation": ["r²SCAN single point, 4 runs (10 atoms): from 12 s (48 k-points, spin-polarised) to 37 s (180 k-points) on 4 vCPUs, summing to 77 s.", "r²SCAN relaxation (10 atoms, 48 k-points, 5 steps): 12 s on 4 vCPUs (AMD EPYC).", "PBE0 relaxation (10 atoms, 3×3×3 k-mesh, 5 steps): 38 s on 16 vCPUs (AMD EPYC).", "r²SCAN single point with band energies (10 atoms, 48 k-points, bands at 108 k-points): 8 s on 16 vCPUs (AMD EPYC).", "r²SCAN single point with band energies (10 atoms, 48 k-points, bands at 14 k-points): 17 s on 4 vCPUs (Intel Xeon).", "PBE0 single point with band energies (10 atoms, 48 k-points, bands at 4 k-points): 22 s on 16 vCPUs (AMD EPYC).", "Together these used 25 vCPU-minutes."]}}